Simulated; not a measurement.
{"formula": "In4Se3S2", "space_group": "C2/m", "property": "surface energy and work function", "of": {"face": "(3 1 -2)", "termination": "S, with In4Se3 at 0.15 Å beneath it as cut"}, "method": {"name": "r²SCAN+rVV10 on a slab", "program": "dft", "known_error": "In our r²SCAN tests, work functions were 0.2 eV too low on average and up to 0.7 (37 faces of 16 crystals), and five elements' mean surface energies within 21% of measurement; compounds' are untested."}, "notes": ["The surface stress is rough: in our test on one face of a metal, it went from 0.8 to 1.9 N/m with the mesh and the thickness.", "The cut breaks 7.7 In–Se (2.77 to 2.87 Å) and 2.6 In–S (2.61 Å) bonds per nm², for the two new faces together.", "The slab is bare and stoichiometric. A learned potential (PET-OMat) chose its cut and starting positions, from which r²SCAN+rVV10 relaxed it. A reconstruction may have been missed, and no other thickness was tried."], "values": {"surface_energy_J_per_m2": 0.48, "work_function_eV": 4.4, "tensile_surface_stress_averaged_over_directions_N_per_m": 0.3, "outer_atoms_move_out_from_slab_middle_A": {"S": 0.61}}, "structure": {"cell": {"a": 13.276, "b": 3.928, "c": 9.777, "beta": 120.74}, "sites": [["In", "4i", 0.2048, 0, 0.3176], ["In", "4i", 0.3993, 0, 0.1067], ["Se", "2a", 0, 0, 0], ["Se", "4i", 0.1943, 0, 0.7908], ["S", "4i", 0.3886, 0, 0.6094]], "relaxed_in": "r²SCAN+rVV10", "starting_structure": "a calculated one from the Alexandria database", "slab": {"atoms": 36, "thickness_A": 11.2, "surface_cell": {"a": 8.78, "b": 8.88, "gamma": 90.5}}}, "ground_state": {"method": "r²SCAN+rVV10", "program": "dft", "energy_above_hull_meV_per_atom": 57, "magnetic_order": "none"}, "run_times": {"this_property": ["The learned potential PET-OMat, first guess at the structure, which DFT may not use (9 atoms): 11 s on 4 vCPUs (AMD EPYC).", "The learned potential PET-OMat, screening and relaxations of candidate slabs, 3 runs (at most 112 atoms): from 46 s (1 face) to 3.5 min (18 faces) on 16 vCPUs, summing to 5.6 min.", "r²SCAN+rVV10 relaxation in a fixed cell, 4 runs (cell with vacuum): from 52 s (27 atoms, 40 k-points, 6 steps) to 1.9 min (54 atoms, 20 k-points, 5 steps) on 16 vCPUs (AMD EPYC), summing to 5.5 min.", "r²SCAN+rVV10 single point, 7 runs: from 26 s (9 atoms, 1,008 k-points) to 93 s (54 atoms, 42 k-points, cell with vacuum) on 16 vCPUs (AMD EPYC), summing to 6.0 min.", "r²SCAN+rVV10 single point (9 atoms, 1,176 k-points): 4 s on one H100 GPU.", "Together these used 4.6 vCPU-hours and 4 s of an H100.", "These runs were for 4 cuts of its faces together."]}}